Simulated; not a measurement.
{"material": "amorphous SiO₂/largely crystalline HfO₂ with an oxide layer of 75% Ba and 25% V", "family": "dipole layers between amorphous silica and largely crystalline hafnia", "design": {"dopant": "V", "codopant": "Ba", "share": 75}, "added_cations_1e14_per_cm2": {"Ba": 5.44, "V": 1.81}, "method": "Learned potentials made this structure. NEP89 quenched the two films, and PET-MAD relaxed them, and then, with every mass set to 25 u, melted the middle of the stack at 5000 K, held it at 3200 K for 4.5 ps, cooled it to 1400 K in 9 ps and then to 100 K, and relaxed it. r²SCAN at 500 eV (PAW, Γ point, dipole correction) then relaxed it for up to 12 steps, towards 0.12 eV/Å. Atoms tagged 0 stayed where the potentials put them, and those tagged 2 moved as one body. The undoped stacks' and crystalline oxides' values were calculated beforehand in the DFT code, with the same PAW files. A threshold shift is the vacuum step of a blank, which is the same stack with a layer of HfO₂, less this stack's.", "check_against_measurements": "This method missed its check: for six elements, differences between mean shifts were 0.32 V off, where 0.25 was allowed and predicting no change gives 0.44. That supports a large change's direction, and not its size. The other quantities are unchecked. No measured shift was compared for Ba. No measured shift was compared for V.", "limits": "There is no silicon channel, gate metal or fixed charge, and the layer was put at the interface by hand. The potentials have no explicit long-range electrostatics. PET-MAD's energies favour large dipoles more than r²SCAN's do, so it probably exaggerates differences between layers. The slab's free faces can set its gap. The melt's height is fixed by an assumed volume for each oxide, which the added thickness mostly repeats.", "note": "This is one small glass. Its step scatters from glass to glass by 0.6 to 1.2 V, depending on the layer, so only the mean of many is a prediction. A state's shares are as the DFT code divides it among the atoms, and another division would give other shares.", "zero_of_the_shifts": "The blank only adds HfO₂ to HfO₂, which should shift nothing, yet its vacuum step lies 0.26 ± 0.05 V from that of the stack with no layer, for an unknown cause. So the zero of these shifts is unsure by about that much, and those from the blank were mostly more negative than the measured ones.", "threshold_shift_of_all_cells_V": {"mean": -1.229, "standard_error": 0.091, "cells": 128, "mean_from_the_stack_with_no_layer": -0.965}, "r2SCAN": {"vacuum_step_hafnia_less_silica_eV": -1.2, "slab_gap_eV": 1.35, "highest_filled_state_shares": {"O": 0.93, "Si": 0.05, "Hf": 0.0, "Ba": 0.03, "V": 0.0}, "lowest_empty_state_shares": {"O": 0.24, "Si": 0.0, "Hf": 0.03, "Ba": 0.0, "V": 0.73}, "threshold_shift_V": -0.385, "largest_force_left_eV_per_angstrom": 0.084, "dopants": {"Ba": {"effective_coordination_number": 5.68, "oxygen_bond_angstrom": 2.688, "share_of_its_oxygens_on_Si": 0.69, "share_of_its_oxygens_on_Hf": 0.38}, "V": {"effective_coordination_number": 4.47, "oxygen_bond_angstrom": 1.788, "share_of_its_oxygens_on_Si": 0.33, "share_of_its_oxygens_on_Hf": 0.67}}, "Si_O_Si_bridges": 43, "oxygens_on_one_Si": 12, "O_O_bonds": 0}, "structure_from_the_learned_potentials": {"cell_angstrom": [10.5, 10.5, 30.0], "elements": "O O Si O O O O Si O O O Si O O O Si O Si Si O O O O O O O Si O Si Si O O O Si O O Si O Si O Si O O O O Si O O Si O Si O O O O Si O O Si O O Si Si O O Si Si O Si Si O O O Hf O Hf O Hf Hf Hf Hf Hf O O O O O Hf O O O O O O O Hf O Hf O Hf O Hf O O Hf O Hf O Hf O O O Hf O O O O Hf O O O O O Hf O Hf Hf O O O Hf O Hf O O O O Hf O Hf O O O O Ba V Ba O O Ba O O O O O O V Ba O Ba O Ba O", "tags": "0111011001111001111101001101100101010000011001100000110001111011000011011112221212222212111212112221222111221211112221221212112112111111222221211111111111111111111", "positions_angstrom": [[8.967, 6.445, 8.388], [0.388, 0.19, 12.434], [2.511, 6.154, 13.039], [5.162, 6.802, 9.941], [9.405, 0.626, 8.275], [8.722, 6.495, 13.03], [9.459, 5.01, 10.611], [9.169, 3.607, 6.52], [5.308, 5.463, 5.561], [7.904, 3.405, 14.027], [2.244, 9.151, 12.35], [7.923, 7.604, 12.183], [4.115, 9.38, 14.261], [7.286, 8.563, 8.152], [1.901, 3.538, 7.802], [1.794, 10.441, 11.395], [8.79, 0.09, 10.768], [2.15, 4.011, 9.364], [9.833, 10.297, 9.556], [2.971, 9.633, 10.026], [4.008, 9.13, 7.641], [3.432, 5.102, 9.503], [6.119, 5.39, 7.993], [0.86, 5.498, 9.062], [6.359, 1.336, 14.533], [7.949, 9.921, 16.74], [3.455, 10.267, 8.637], [10.092, 4.29, 13.012], [2.61, 8.954, 13.959], [6.698, 5.622, 6.442], [3.082, 10.198, 5.479], [0.811, 0.061, 10.058], [2.336, 0.606, 7.813], [9.313, 10.474, 12.31], [7.866, 4.524, 6.094], [2.772, 4.835, 13.852], [9.377, 0.523, 6.648], [7.292, 7.122, 6.086], [1.704, 3.716, 6.199], [3.676, 7.601, 5.346], [1.979, 0.696, 6.218], [2.921, 1.094, 11.559], [6.281, 7.662, 12.301], [3.804, 6.419, 7.526], [4.608, 0.813, 9.159], [7.874, 1.833, 14.465], [8.533, 1.002, 13.236], [8.884, 2.026, 6.195], [8.414, 7.812, 9.063], [9.402, 3.874, 8.105], [4.685, 5.792, 8.717], [0.396, 0.261, 6.07], [1.25, 3.743, 10.774], [3.749, 6.735, 12.116], [2.661, 4.949, 5.636], [9.754, 5.168, 9.01], [0.123, 4.007, 5.837], [1.206, 6.049, 12.003], [8.917, 0.676, 17.055], [5.889, 5.089, 11.979], [8.042, 7.539, 10.584], [7.172, 8.71, 6.518], [0.249, 4.722, 11.605], [3.175, 2.776, 9.642], [8.358, 9.813, 6.149], [4.127, 9.036, 6.025], [3.829, 6.07, 5.943], [2.122, 2.226, 5.642], [5.297, 6.465, 11.581], [4.049, 1.772, 10.463], [5.762, 9.239, 5.852], [9.775, 8.721, 9.135], [7.35, 5.632, 14.963], [8.99, 0.384, 20.464], [3.794, 4.733, 21.06], [3.801, 9.323, 23.12], [0.299, 5.442, 24.599], [2.048, 1.486, 24.223], [7.164, 2.944, 18.994], [7.296, 4.079, 23.13], [7.244, 8.262, 19.2], [2.049, 6.739, 24.228], [9.039, 5.489, 22.648], [7.301, 7.887, 24.654], [9.036, 0.238, 22.636], [0.298, 7.885, 24.65], [3.892, 9.457, 20.844], [0.298, 4.076, 23.125], [7.504, 6.691, 20.429], [3.638, 1.58, 20.304], [7.297, 4.187, 20.953], [5.551, 8.209, 22.839], [5.125, 7.159, 19.506], [2.047, 5.488, 22.644], [10.48, 0.248, 17.061], [1.828, 10.08, 17.023], [7.296, 2.634, 24.652], [7.298, 9.325, 23.12], [9.045, 2.963, 22.836], [9.072, 5.318, 20.516], [9.048, 8.209, 22.836], [0.297, 9.324, 23.121], [7.293, 0.192, 24.594], [0.294, 4.269, 21.05], [8.009, 5.196, 16.904], [0.312, 9.522, 21.063], [9.044, 1.488, 24.222], [5.547, 2.962, 22.838], [1.878, 0.652, 20.624], [5.55, 5.491, 22.646], [7.261, 1.548, 20.613], [0.106, 6.493, 19.912], [3.846, 2.865, 18.232], [3.555, 8.653, 17.679], [3.8, 0.189, 24.593], [2.05, 2.959, 22.833], [0.299, 2.632, 24.645], [0.478, 8.345, 19.317], [5.546, 0.239, 22.634], [3.799, 7.884, 24.65], [5.455, 4.173, 19.078], [2.049, 8.209, 22.836], [8.729, 4.475, 18.734], [5.55, 6.738, 24.232], [2.527, 7.27, 19.778], [5.647, 5.453, 20.54], [5.546, 1.485, 24.223], [9.096, 9.16, 19.186], [7.254, 9.52, 20.966], [0.29, 0.191, 24.592], [5.488, 0.489, 20.377], [7.027, 3.559, 17.044], [1.938, 5.286, 20.404], [1.621, 9.645, 15.048], [5.595, 1.655, 18.603], [0.158, 1.52, 20.416], [7.295, 5.442, 24.61], [9.047, 6.739, 24.232], [3.795, 2.631, 24.652], [3.799, 4.076, 23.127], [2.046, 0.236, 22.64], [9.665, 5.13, 15.579], [3.798, 5.441, 24.602], [0.82, 8.134, 17.382], [2.1, 5.35, 16.318], [8.726, 4.973, 14.094], [5.608, 10.319, 12.399], [2.997, 1.153, 17.358], [7.664, 7.026, 17.614], [5.052, 3.6, 13.79], [1.881, 9.856, 19.114], [2.333, 4.208, 18.81], [3.936, 3.704, 16.538], [8.626, 8.999, 12.766], [8.566, 1.38, 18.487], [5.648, 9.53, 18.943], [3.856, 8.371, 19.331], [5.359, 10.439, 16.444], [2.216, 7.336, 14.152], [9.55, 8.34, 15.526], [5.229, 2.108, 11.455], [2.071, 7.424, 9.909], [8.781, 1.71, 15.793]]}, "structure_after_r2SCAN": {"cell_angstrom": [10.5, 10.5, 30.0], "elements": "O O Si O O O O Si O O O Si O O O Si O Si Si O O O O O O O Si O Si Si O O O Si O O Si O Si O Si O O O O Si O O Si O Si O O O O Si O O Si O O Si Si O O Si Si O Si Si O O O Hf O Hf O Hf Hf Hf Hf Hf O O O O O Hf O O O O O O O Hf O Hf O Hf O Hf O O Hf O Hf O Hf O O O Hf O O O O Hf O O O O O Hf O Hf Hf O O O Hf O Hf O O O O Hf O Hf O O O O Ba V Ba O O Ba O O O O O O V Ba O Ba O Ba O", "tags": "0111011001111001111101001101100101010000011001100000110001111011000011011112221212222212111212112221222111221211112221221212112112111111222221211111111111111111111", "positions_angstrom": [[8.967, 6.445, 8.388], [0.361, 0.16, 12.406], [2.445, 6.046, 12.97], [5.126, 6.803, 9.943], [9.405, 0.626, 8.275], [8.578, 6.409, 13.047], [9.412, 5.001, 10.592], [9.169, 3.607, 6.52], [5.308, 5.463, 5.561], [7.764, 3.217, 13.844], [2.112, 9.023, 12.254], [7.854, 7.525, 12.146], [3.911, 9.286, 14.181], [7.286, 8.563, 8.152], [1.901, 3.538, 7.802], [1.755, 10.396, 11.366], [8.77, 0.094, 10.768], [2.126, 3.995, 9.368], [9.82, 10.311, 9.562], [2.953, 9.627, 10.016], [4.008, 9.13, 7.641], [3.441, 5.058, 9.486], [6.119, 5.39, 7.993], [0.86, 5.498, 9.062], [6.192, 1.187, 14.439], [7.642, 9.771, 16.396], [3.455, 10.267, 8.637], [9.994, 4.246, 12.987], [2.424, 8.817, 13.871], [6.698, 5.622, 6.442], [3.082, 10.198, 5.479], [0.804, 0.098, 10.03], [2.336, 0.606, 7.813], [9.291, 10.389, 12.302], [7.866, 4.524, 6.094], [2.665, 4.701, 13.742], [9.377, 0.523, 6.648], [7.292, 7.122, 6.086], [1.704, 3.716, 6.199], [3.676, 7.601, 5.346], [1.979, 0.696, 6.218], [2.918, 1.011, 11.584], [6.214, 7.61, 12.293], [3.804, 6.419, 7.526], [4.608, 0.813, 9.159], [7.708, 1.677, 14.414], [8.48, 0.82, 13.29], [8.884, 2.026, 6.195], [8.414, 7.812, 9.063], [9.402, 3.874, 8.105], [4.685, 5.792, 8.717], [0.396, 0.261, 6.07], [1.18, 3.711, 10.748], [3.694, 6.635, 12.076], [2.661, 4.949, 5.636], [9.754, 5.168, 9.01], [0.123, 4.007, 5.837], [1.13, 6.008, 11.957], [8.601, 0.458, 16.903], [5.861, 5.028, 11.947], [7.974, 7.484, 10.553], [7.172, 8.71, 6.518], [0.181, 4.683, 11.586], [3.112, 2.734, 9.686], [8.358, 9.813, 6.149], [4.127, 9.036, 6.025], [3.829, 6.07, 5.943], [2.122, 2.226, 5.642], [5.253, 6.398, 11.567], [4.022, 1.746, 10.476], [5.762, 9.239, 5.852], [9.765, 8.723, 9.179], [7.092, 5.417, 14.829], [8.509, -0.007, 20.303], [3.303, 4.336, 20.905], [3.308, 8.896, 22.966], [-0.193, 5.015, 24.446], [1.555, 1.06, 24.069], [6.707, 2.599, 18.842], [6.804, 3.652, 22.976], [6.734, 7.861, 19.114], [1.557, 6.312, 24.074], [8.546, 5.063, 22.494], [6.808, 7.46, 24.501], [8.544, -0.188, 22.483], [-0.194, 7.458, 24.497], [3.41, 9.047, 20.703], [-0.194, 3.649, 22.971], [7.009, 6.292, 20.316], [3.165, 1.178, 20.209], [6.814, 3.79, 20.79], [5.059, 7.782, 22.685], [4.636, 6.791, 19.378], [1.555, 5.062, 22.491], [10.139, -0.03, 16.992], [1.468, 9.762, 16.908], [6.804, 2.207, 24.498], [6.806, 8.898, 22.966], [8.553, 2.536, 22.682], [8.6, 4.94, 20.38], [8.555, 7.782, 22.682], [-0.195, 8.897, 22.968], [6.8, -0.235, 24.44], [-0.189, 3.886, 20.89], [7.631, 4.878, 16.783], [-0.17, 9.106, 20.898], [8.552, 1.062, 24.068], [5.054, 2.536, 22.685], [1.41, 0.238, 20.489], [5.057, 5.064, 22.492], [6.791, 1.157, 20.462], [-0.386, 6.14, 19.786], [3.389, 2.558, 18.091], [3.142, 8.31, 17.506], [3.308, -0.238, 24.439], [1.558, 2.533, 22.679], [-0.194, 2.206, 24.492], [-0.01, 7.973, 19.136], [5.053, -0.187, 22.481], [3.306, 7.457, 24.496], [4.994, 3.832, 18.92], [1.556, 7.783, 22.682], [8.29, 4.104, 18.598], [5.058, 6.311, 24.079], [2.048, 6.879, 19.582], [5.156, 5.073, 20.398], [5.054, 1.058, 24.069], [8.592, 8.784, 19.0], [6.785, 9.12, 20.834], [-0.202, -0.235, 24.439], [5.007, 0.125, 20.238], [6.566, 3.288, 16.882], [1.452, 4.913, 20.248], [1.364, 9.448, 14.923], [5.134, 1.325, 18.484], [-0.311, 1.105, 20.273], [6.803, 5.016, 24.456], [8.555, 6.313, 24.078], [3.303, 2.205, 24.498], [3.306, 3.649, 22.973], [1.553, -0.19, 22.486], [9.375, 4.886, 15.554], [3.306, 5.015, 24.448], [0.397, 7.789, 17.216], [1.712, 5.082, 16.145], [8.527, 4.79, 14.009], [5.466, 10.226, 12.342], [2.601, 0.822, 17.268], [7.201, 6.682, 17.505], [4.94, 3.504, 13.776], [1.477, 9.43, 18.989], [1.853, 3.862, 18.656], [3.514, 3.376, 16.408], [8.626, 8.888, 12.696], [8.122, 1.045, 18.352], [5.181, 9.175, 18.804], [3.363, 8.008, 19.166], [5.062, 10.235, 16.314], [2.135, 7.197, 14.094], [9.155, 8.049, 15.395], [5.204, 2.07, 11.466], [2.085, 7.403, 9.876], [8.567, 1.656, 15.784]]}, "run_times": ["melt and quench of 2 cells with the learned potential PET-MAD, 64 runs (163 atoms): 2,195 to 5,053 s each on 4 vCPUs (AMD EPYC, Intel Xeon).", "r²SCAN relaxation, 128 runs (163 atoms): 127 to 901 s each on 16 vCPUs (AMD EPYC, Intel Xeon).", "HSE06 single point, 4 runs (163 atoms): 440 to 866 s each on 16 vCPUs (AMD EPYC, Intel Xeon)."]}